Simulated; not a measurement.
{"material": "amorphous SiO₂ on Ge", "family": "amorphous insulators on silicon, germanium and other cubic channels", "design": {"channel": "Ge", "host": "Si", "guest": null, "share": 0.2, "nitrogen": 0}, "what": "one periodic stack of amorphous SiO₂ and Ge(001), with two interfaces", "formula": "Ge88O110Si47", "method": "A stack is periodic, with two abrupt interfaces on Ge(001), and has no native oxide, interlayer, hydrogen or fixed charge. The insulator has just enough extra anions to take the electrons of the faces' cut bonds. The insulator was melted and quenched between the faces by the learned potential PET-MAD, with every mass set to 25 u, under restraints that keep the channel whole, its back bonds free of anions, the anions apart and the film unpolarised. Then r²SCAN relaxed it for up to about eight steps at one k-point, with the channel's inner planes held, and lined up the two sides by the potentials at their atoms. The insulator's edges are medians over 6 cells of the glass alone, which PET-MAD quenched and r²SCAN relaxed. They are from PBE0 with 1/ε∞ of exact exchange, in one snapshot of PET-MAD's zero-point and 300 K vibrations. The channel's edges are HSE06's at r²SCAN's lattice, with the valence edge raised as spin–orbit coupling raises r²SCAN's. The code is our DFT code, but for the channel's lattice and spin–orbit shift and the glass's ε∞, which are VASP's.", "check_against_measurements": {"summary": "This method failed its check, against internal photoemission from one group on 12 channels and photoemission from seven groups on silicon. Between channels, a change in the insulator's conduction edge over the channel's valence edge was 0.68 eV off (root mean square), where 0.5 was allowed and predicting no change gives 0.70. A change of insulator was 0.69 eV off for electrons, against 0.64, and 0.87 for holes, against 0.92. Without silica, both were about twice as far off as predicting no change. Against internal photoemission, the conduction edges of insulators other than silica lay 0.5 eV too low on silicon, on average, and 0.5 eV too high on germanium. Barriers for holes were 0.7 eV too high on average, and Al₂O₃'s and HfO₂'s on silicon 0.9 to 2.3 eV too high. Nine of the alloy channels weren't compared, SiGe among them. The channel's gap, which the barrier for electrons subtracts, is unchecked, as are the density, the permittivity and the bonds.", "properties": {}}, "caveats": ["The potential feels no long-range field, and it sets where the ions near the interface end up, and so the interface's dipole. Melting eight pairs again in r²SCAN moved their mean barriers by up to 0.7 eV, and the standard errors leave that out.", "A stack has a gap if r²SCAN gives it over 0.3 eV at its one k-point. The others are averaged in, and the mean is unsound if they are the majority.", "By our own rule, a cell is partly crystallised if its cations' strongest Bragg peak is over half a perfect crystal's. Glassy ones have 0.15 to 0.4 of it, and some lie between.", "The hybrid's gaps of these glasses can miss those of real films by about 2 eV either way. Silica's is 9.9 eV against a measured 8.9 (Afanas'ev and Stesmans, 2000)."], "this_stack": {"electron_barrier_ev": 4.325, "hole_barrier_ev": 4.886, "r2scan_gap_at_one_k_point_ev": 0.044}, "mean_of_all_stacks": {"electron_barrier_ev": 4.384, "hole_barrier_ev": 4.828, "percent_with_a_gap": 60.0}, "partly_crystallised": false, "strongest_bragg_peak_of_the_cations": 0.176, "mean_atom_of_the_channel_faces": {"bonds_to_insulator_anions": 2.0, "bonds_to_insulator_cations": 0.0, "bonds_along_the_face": 0.0, "share_with_under_four_bonds": 0.062}, "largest_force_left_ev_angstrom": 0.092, "quench_ps": 13.8, "structure_from_learned_potential": {"lattice_angstrom": [[11.361, 0.0, 0.0], [0.0, 11.361, 0.0], [0.0, 0.0, 32.638]], "sites_fractional": [["Ge", 0.0478, 0.0592, 0.434], ["Ge", 0.2549, 0.2543, 0.4247], ["Ge", 0.0286, 0.5406, 0.4393], ["Ge", 0.2308, 0.7562, 0.4421], ["Ge", 0.5193, 0.9779, 0.4447], ["Ge", 0.7273, 0.2897, 0.4266], ["Ge", 0.4505, 0.4632, 0.4403], ["Ge", 0.7793, 0.7527, 0.4435], ["Ge", 0.1222, 0.3896, 0.3916], ["Ge", 0.392, 0.1139, 0.3947], ["Ge", 0.1315, 0.8931, 0.393], ["Ge", 0.3701, 0.6341, 0.399], ["Ge", 0.6023, 0.4032, 0.3845], ["Ge", 0.8741, 0.1436, 0.3962], ["Ge", 0.6442, 0.8695, 0.3964], ["Ge", 0.8926, 0.6401, 0.3916], ["Ge", 0.9994, 0.2579, 0.3491], ["Ge", 0.2603, 0.004, 0.3484], ["Ge", 0.0104, 0.7632, 0.348], ["Ge", 0.2542, 0.5102, 0.3497], ["Ge", 0.5001, 0.2486, 0.3476], ["Ge", 0.7574, 0.0044, 0.3514], ["Ge", 0.5039, 0.7505, 0.3526], ["Ge", 0.7568, 0.514, 0.3485], ["Ge", 0.125, 0.125, 0.3046], ["Ge", 0.375, 0.375, 0.3046], ["Ge", 0.125, 0.625, 0.3046], ["Ge", 0.375, 0.875, 0.3046], ["Ge", 0.625, 0.125, 0.3046], ["Ge", 0.875, 0.375, 0.3046], ["Ge", 0.625, 0.625, 0.3046], ["Ge", 0.875, 0.875, 0.3046], ["Ge", 0.0, 0.0, 0.2611], ["Ge", 0.25, 0.25, 0.2611], ["Ge", 0.0, 0.5, 0.2611], ["Ge", 0.25, 0.75, 0.2611], ["Ge", 0.5, 0.0, 0.2611], ["Ge", 0.75, 0.25, 0.2611], ["Ge", 0.5, 0.5, 0.2611], ["Ge", 0.75, 0.75, 0.2611], ["Ge", 0.125, 0.375, 0.2176], ["Ge", 0.375, 0.125, 0.2176], ["Ge", 0.125, 0.875, 0.2176], ["Ge", 0.375, 0.625, 0.2176], ["Ge", 0.625, 0.375, 0.2176], ["Ge", 0.875, 0.125, 0.2176], ["Ge", 0.625, 0.875, 0.2176], ["Ge", 0.875, 0.625, 0.2176], ["Ge", 0.0, 0.25, 0.174], ["Ge", 0.25, 0.0, 0.174], ["Ge", 0.0, 0.75, 0.174], ["Ge", 0.25, 0.5, 0.174], ["Ge", 0.5, 0.25, 0.174], ["Ge", 0.75, 0.0, 0.174], ["Ge", 0.5, 0.75, 0.174], ["Ge", 0.75, 0.5, 0.174], ["Ge", 0.125, 0.125, 0.1305], ["Ge", 0.375, 0.375, 0.1305], ["Ge", 0.125, 0.625, 0.1305], ["Ge", 0.375, 0.875, 0.1305], ["Ge", 0.625, 0.125, 0.1305], ["Ge", 0.875, 0.375, 0.1305], ["Ge", 0.625, 0.625, 0.1305], ["Ge", 0.875, 0.875, 0.1305], ["Ge", 0.0025, 0.9963, 0.0864], ["Ge", 0.2544, 0.2479, 0.0863], ["Ge", 0.0065, 0.4967, 0.0875], ["Ge", 0.251, 0.7458, 0.0866], ["Ge", 0.5092, 0.9956, 0.0846], ["Ge", 0.7492, 0.2508, 0.0868], ["Ge", 0.4946, 0.5077, 0.0899], ["Ge", 0.7483, 0.7485, 0.0862], ["Ge", 0.1302, 0.3745, 0.043], ["Ge", 0.3874, 0.126, 0.0429], ["Ge", 0.1293, 0.8662, 0.0419], ["Ge", 0.3853, 0.6326, 0.0442], ["Ge", 0.6171, 0.3871, 0.0482], ["Ge", 0.8594, 0.1071, 0.0447], ["Ge", 0.6202, 0.8602, 0.0381], ["Ge", 0.8751, 0.6168, 0.0462], ["Ge", 0.0154, 0.2171, 0.0097], ["Ge", 0.2472, 0.0115, 0.0024], ["Ge", 0.9716, 0.7636, 0.0019], ["Ge", 0.2798, 0.4863, 0.0022], ["Ge", 0.4869, 0.2814, 0.0018], ["Ge", 0.7482, 0.9503, 0.983], ["Ge", 0.4673, 0.7652, 0.9906], ["Ge", 0.7661, 0.4715, 0.0013], ["O", 0.9474, 0.252, 0.5425], ["Si", 0.5998, 0.1964, 0.586], ["O", 0.5702, 0.2716, 0.6965], ["O", 0.1977, 0.7742, 0.7505], ["Si", 0.5593, 0.4605, 0.8485], ["O", 0.3079, 0.0537, 0.8697], ["O", 0.5878, 0.7395, 0.8883], ["O", 0.652, 0.873, 0.5776], ["O", 0.0059, 0.8286, 0.5351], ["Si", 0.924, 0.9408, 0.6956], ["O", 0.9315, 0.0307, 0.6572], ["O", 0.9218, 0.1179, 0.899], ["O", 0.5747, 0.5084, 0.8942], ["O", 0.1321, 0.1153, 0.0043], ["Si", 0.63, 0.209, 0.8168], ["O", 0.8947, 0.8941, 0.9872], ["O", 0.0469, 0.4596, 0.8214], ["Si", 0.893, 0.606, 0.9274], ["O", 0.0239, 0.9897, 0.4804], ["O", 0.4809, 0.8435, 0.4698], ["O", 0.155, 0.1619, 0.4527], ["O", 0.9918, 0.8035, 0.8491], ["O", 0.7976, 0.526, 0.9524], ["Si", 0.1615, 0.6439, 0.732], ["O", 0.9101, 0.9991, 0.8136], ["O", 0.8019, 0.9212, 0.7223], ["O", 0.0666, 0.9675, 0.596], ["O", 0.4236, 0.4298, 0.6885], ["O", 0.3386, 0.4779, 0.5519], ["Si", 0.2445, 0.5921, 0.91], ["Si", 0.8104, 0.507, 0.4866], ["O", 0.8315, 0.8562, 0.4803], ["O", 0.339, 0.9625, 0.6844], ["O", 0.8889, 0.3909, 0.6697], ["O", 0.7458, 0.6669, 0.5697], ["O", 0.4301, 0.8993, 0.5482], ["Si", 0.9211, 0.3116, 0.7079], ["Si", 0.4906, 0.736, 0.745], ["Si", 0.9823, 0.1212, 0.8147], ["O", 0.3773, 0.377, 0.9818], ["O", 0.1716, 0.0822, 0.6514], ["O", 0.2678, 0.8177, 0.4909], ["O", 0.5017, 0.4905, 0.4901], ["O", 0.7589, 0.183, 0.502], ["O", 0.682, 0.4102, 0.7495], ["Si", 0.2433, 0.0893, 0.8265], ["O", 0.7604, 0.4677, 0.5307], ["Si", 0.0802, 0.1244, 0.7292], ["O", 0.4065, 0.7981, 0.7796], ["Si", 0.4553, 0.309, 0.6588], ["Si", 0.8155, 0.1828, 0.8735], ["O", 0.5607, 0.239, 0.5394], ["O", 0.5583, 0.5286, 0.5666], ["O", 0.2213, 0.1257, 0.7258], ["Si", 0.3944, 0.4845, 0.7325], ["Si", 0.3873, 0.8436, 0.6632], ["O", 0.38, 0.6292, 0.8999], ["Si", 0.8773, 0.8673, 0.8286], ["O", 0.1383, 0.9176, 0.8967], ["O", 0.5749, 0.2485, 0.9582], ["O", 0.1559, 0.6972, 0.8979], ["O", 0.6159, 0.5535, 0.8155], ["O", 0.2158, 0.545, 0.6168], ["O", 0.4009, 0.3738, 0.7658], ["Si", 0.0621, 0.448, 0.8706], ["O", 0.5376, 0.0688, 0.5912], ["Si", 0.8736, 0.4722, 0.6305], ["Si", 0.3925, 0.3038, 0.8083], ["O", 0.1627, 0.3463, 0.5746], ["O", 0.8774, 0.8382, 0.598], ["O", 0.1336, 0.643, 0.4574], ["O", 0.7978, 0.6864, 0.7181], ["O", 0.8124, 0.6999, 0.9039], ["O", 0.9607, 0.3921, 0.7466], ["Si", 0.5228, 0.9298, 0.585], ["O", 0.5574, 0.2811, 0.6219], ["O", 0.4793, 0.875, 0.6277], ["O", 0.7451, 0.1804, 0.5818], ["O", 0.7375, 0.6258, 0.4724], ["O", 0.2306, 0.5635, 0.9585], ["O", 0.7593, 0.2695, 0.9084], ["Si", 0.272, 0.8403, 0.787], ["O", 0.2751, 0.2253, 0.8135], ["O", 0.0453, 0.6032, 0.7584], ["Si", 0.2251, 0.0237, 0.9092], ["O", 0.6622, 0.3573, 0.8291], ["O", 0.4262, 0.6804, 0.5263], ["Si", 0.1809, 0.6702, 0.6367], ["Si", 0.4527, 0.5419, 0.5335], ["O", 0.5387, 0.6447, 0.9608], ["Si", 0.699, 0.5328, 0.5694], ["Si", 0.6157, 0.1827, 0.4983], ["Si", 0.8362, 0.1603, 0.5434], ["O", 0.1494, 0.1383, 0.9206], ["O", 0.9027, 0.6028, 0.6476], ["O", 0.874, 0.0222, 0.5392], ["O", 0.8017, 0.3993, 0.4543], ["Si", 0.0267, 0.3074, 0.5802], ["O", 0.355, 0.3572, 0.6224], ["O", 0.6213, 0.7874, 0.7548], ["O", 0.0881, 0.7347, 0.6059], ["O", 0.43, 0.4067, 0.8421], ["O", 0.768, 0.8786, 0.8607], ["O", 0.9658, 0.5277, 0.8948], ["O", 0.4827, 0.5922, 0.7465], ["Si", 0.4009, 0.8118, 0.5102], ["O", 0.7418, 0.4708, 0.6116], ["O", 0.8315, 0.7939, 0.7894], ["O", 0.9924, 0.2646, 0.9588], ["O", 0.3799, 0.1894, 0.6713], ["O", 0.2198, 0.795, 0.8306], ["O", 0.2962, 0.9914, 0.951], ["O", 0.1329, 0.6502, 0.6836], ["O", 0.0295, 0.1712, 0.7723], ["O", 0.2638, 0.5447, 0.7382], ["Si", 0.8449, 0.7113, 0.6716], ["Si", 0.6708, 0.2752, 0.7289], ["O", 0.5657, 0.0508, 0.4899], ["Si", 0.977, 0.4946, 0.7798], ["O", 0.8032, 0.2372, 0.7162], ["O", 0.0274, 0.2222, 0.698], ["O", 0.6957, 0.1313, 0.8513], ["Si", 0.2837, 0.0935, 0.6816], ["O", 0.2895, 0.761, 0.6421], ["O", 0.0277, 0.9911, 0.7252], ["O", 0.3443, 0.3532, 0.4539], ["Si", 0.7116, 0.4699, 0.792], ["Si", 0.7176, 0.233, 0.9549], ["O", 0.6604, 0.1902, 0.77], ["O", 0.4521, 0.7721, 0.6994], ["O", 0.8901, 0.2214, 0.8323], ["O", 0.6932, 0.8807, 0.9384], ["O", 0.1968, 0.4815, 0.8832], ["O", 0.753, 0.098, 0.9648], ["O", 0.2657, 0.9853, 0.7926], ["O", 0.7289, 0.7551, 0.6459], ["Si", 0.0281, 0.2065, 0.9156], ["Si", 0.5193, 0.6333, 0.9118], ["O", 0.8414, 0.5209, 0.7966], ["O", 0.9483, 0.8097, 0.678], ["O", 0.0144, 0.1991, 0.6121], ["Si", 0.2707, 0.4295, 0.5929], ["Si", 0.9299, 0.9227, 0.5086], ["O", 0.9522, 0.5303, 0.4869], ["Si", 0.7472, 0.7849, 0.5971], ["Si", 0.1251, 0.804, 0.8674], ["Si", 0.0455, 0.071, 0.6293], ["O", 0.4902, 0.2034, 0.8202], ["O", 0.9636, 0.4274, 0.5961], ["O", 0.9848, 0.6735, 0.9578], ["O", 0.7828, 0.3165, 0.989], ["Si", 0.7149, 0.8015, 0.8981], ["O", 0.5965, 0.2533, 0.4558], ["O", 0.1042, 0.0955, 0.839], ["Si", 0.7605, 0.7997, 0.7463], ["Si", 0.014, 0.8391, 0.5847], ["O", 0.0427, 0.3135, 0.8839]]}, "structure_after_r2scan": {"lattice_angstrom": [[11.361, 0.0, 0.0], [0.0, 11.361, 0.0], [0.0, 0.0, 32.638]], "sites_fractional": [["Ge", 0.043, 0.0528, 0.4337], ["Ge", 0.2507, 0.248, 0.4227], ["Ge", 0.0243, 0.5311, 0.4362], ["Ge", 0.2266, 0.7479, 0.439], ["Ge", 0.5148, 0.9725, 0.4432], ["Ge", 0.7241, 0.2816, 0.4254], ["Ge", 0.4491, 0.4556, 0.4376], ["Ge", 0.7753, 0.7447, 0.4407], ["Ge", 0.1193, 0.3828, 0.3893], ["Ge", 0.3888, 0.1088, 0.3938], ["Ge", 0.1279, 0.8895, 0.3923], ["Ge", 0.3693, 0.6296, 0.3983], ["Ge", 0.6008, 0.3957, 0.3833], ["Ge", 0.8702, 0.1374, 0.3963], ["Ge", 0.6408, 0.8654, 0.3956], ["Ge", 0.8899, 0.6348, 0.39], ["Ge", 0.9947, 0.2523, 0.3485], ["Ge", 0.2571, 0.0009, 0.3476], ["Ge", 0.008, 0.7603, 0.3472], ["Ge", 0.252, 0.5078, 0.3491], ["Ge", 0.4963, 0.2439, 0.3468], ["Ge", 0.755, 0.0009, 0.3508], ["Ge", 0.5012, 0.7476, 0.3518], ["Ge", 0.7537, 0.5105, 0.3477], ["Ge", 0.125, 0.125, 0.3046], ["Ge", 0.375, 0.375, 0.3046], ["Ge", 0.125, 0.625, 0.3046], ["Ge", 0.375, 0.875, 0.3046], ["Ge", 0.625, 0.125, 0.3046], ["Ge", 0.875, 0.375, 0.3046], ["Ge", 0.625, 0.625, 0.3046], ["Ge", 0.875, 0.875, 0.3046], ["Ge", 0.0, 0.0, 0.2611], ["Ge", 0.25, 0.25, 0.2611], ["Ge", 0.0, 0.5, 0.2611], ["Ge", 0.25, 0.75, 0.2611], ["Ge", 0.5, 0.0, 0.2611], ["Ge", 0.75, 0.25, 0.2611], ["Ge", 0.5, 0.5, 0.2611], ["Ge", 0.75, 0.75, 0.2611], ["Ge", 0.125, 0.375, 0.2176], ["Ge", 0.375, 0.125, 0.2176], ["Ge", 0.125, 0.875, 0.2176], ["Ge", 0.375, 0.625, 0.2176], ["Ge", 0.625, 0.375, 0.2176], ["Ge", 0.875, 0.125, 0.2176], ["Ge", 0.625, 0.875, 0.2176], ["Ge", 0.875, 0.625, 0.2176], ["Ge", 0.0, 0.25, 0.174], ["Ge", 0.25, 0.0, 0.174], ["Ge", 0.0, 0.75, 0.174], ["Ge", 0.25, 0.5, 0.174], ["Ge", 0.5, 0.25, 0.174], ["Ge", 0.75, 0.0, 0.174], ["Ge", 0.5, 0.75, 0.174], ["Ge", 0.75, 0.5, 0.174], ["Ge", 0.125, 0.125, 0.1305], ["Ge", 0.375, 0.375, 0.1305], ["Ge", 0.125, 0.625, 0.1305], ["Ge", 0.375, 0.875, 0.1305], ["Ge", 0.625, 0.125, 0.1305], ["Ge", 0.875, 0.375, 0.1305], ["Ge", 0.625, 0.625, 0.1305], ["Ge", 0.875, 0.875, 0.1305], ["Ge", 0.0033, 0.9909, 0.0859], ["Ge", 0.2537, 0.2462, 0.0859], ["Ge", 0.0061, 0.4961, 0.0873], ["Ge", 0.2492, 0.7446, 0.0861], ["Ge", 0.5079, 0.9951, 0.0843], ["Ge", 0.7453, 0.2522, 0.0871], ["Ge", 0.4936, 0.5075, 0.0894], ["Ge", 0.7487, 0.7463, 0.0857], ["Ge", 0.1273, 0.3712, 0.0422], ["Ge", 0.3822, 0.1207, 0.0414], ["Ge", 0.1242, 0.8586, 0.0395], ["Ge", 0.3769, 0.6257, 0.0428], ["Ge", 0.6115, 0.3827, 0.0473], ["Ge", 0.8657, 0.1138, 0.0468], ["Ge", 0.6193, 0.8588, 0.0373], ["Ge", 0.8715, 0.6097, 0.0452], ["Ge", 0.0156, 0.2147, 0.007], ["Ge", 0.2409, 0.0052, 0.0011], ["Ge", 0.9642, 0.7537, 0.9999], ["Ge", 0.276, 0.4779, 0.0006], ["Ge", 0.4821, 0.276, 0.0014], ["Ge", 0.7417, 0.9367, 0.9802], ["Ge", 0.4628, 0.7575, 0.9898], ["Ge", 0.7609, 0.4618, 0.0015], ["O", 0.9433, 0.2392, 0.5408], ["Si", 0.5956, 0.1825, 0.5847], ["O", 0.5528, 0.2458, 0.6969], ["O", 0.1833, 0.753, 0.7484], ["Si", 0.5436, 0.4424, 0.8469], ["O", 0.2966, 0.0331, 0.8669], ["O", 0.5745, 0.7272, 0.8861], ["O", 0.638, 0.8509, 0.5754], ["O", 0.9978, 0.8137, 0.5321], ["Si", 0.9106, 0.9256, 0.6927], ["O", 0.9187, 0.0151, 0.6539], ["O", 0.9119, 0.1027, 0.8976], ["O", 0.5595, 0.4956, 0.8917], ["O", 0.1252, 0.1077, 0.9999], ["Si", 0.6199, 0.1901, 0.8155], ["O", 0.8887, 0.8858, 0.9858], ["O", 0.0294, 0.4488, 0.8203], ["Si", 0.8797, 0.593, 0.9258], ["O", 0.024, 0.9819, 0.4802], ["O", 0.4731, 0.8376, 0.4671], ["O", 0.1492, 0.1577, 0.4508], ["O", 0.9811, 0.7903, 0.8458], ["O", 0.7828, 0.5197, 0.9523], ["Si", 0.1468, 0.6235, 0.7294], ["O", 0.8943, 0.9837, 0.8105], ["O", 0.7875, 0.9034, 0.7185], ["O", 0.0579, 0.9495, 0.5934], ["O", 0.4117, 0.4084, 0.6872], ["O", 0.3337, 0.4685, 0.5495], ["Si", 0.2316, 0.5769, 0.9077], ["Si", 0.8082, 0.4995, 0.4836], ["O", 0.8299, 0.8521, 0.4756], ["O", 0.3289, 0.9445, 0.6857], ["O", 0.8745, 0.3794, 0.6693], ["O", 0.7429, 0.6511, 0.5664], ["O", 0.4204, 0.8865, 0.5459], ["Si", 0.9058, 0.2947, 0.7063], ["Si", 0.4791, 0.7165, 0.7419], ["Si", 0.9688, 0.1041, 0.8126], ["O", 0.374, 0.3703, 0.9795], ["O", 0.1592, 0.0561, 0.6513], ["O", 0.2616, 0.8047, 0.4884], ["O", 0.4993, 0.4785, 0.4877], ["O", 0.7547, 0.1732, 0.5004], ["O", 0.6676, 0.389, 0.7476], ["Si", 0.2306, 0.0673, 0.8239], ["O", 0.7558, 0.4547, 0.5267], ["Si", 0.066, 0.1097, 0.7272], ["O", 0.3936, 0.7783, 0.776], ["Si", 0.4444, 0.2887, 0.6574], ["Si", 0.8047, 0.1681, 0.8727], ["O", 0.5581, 0.2324, 0.5388], ["O", 0.5543, 0.5158, 0.5637], ["O", 0.2076, 0.1113, 0.7244], ["Si", 0.3802, 0.4651, 0.7306], ["Si", 0.3759, 0.829, 0.6618], ["O", 0.3659, 0.6165, 0.8964], ["Si", 0.8652, 0.8513, 0.8255], ["O", 0.1298, 0.8991, 0.8948], ["O", 0.5704, 0.2365, 0.9585], ["O", 0.1396, 0.6784, 0.8949], ["O", 0.5958, 0.5329, 0.8122], ["O", 0.2117, 0.5317, 0.6146], ["O", 0.3857, 0.3573, 0.7648], ["Si", 0.0487, 0.4323, 0.8693], ["O", 0.5352, 0.0537, 0.5865], ["Si", 0.8664, 0.4557, 0.6287], ["Si", 0.38, 0.2827, 0.8064], ["O", 0.1589, 0.3336, 0.5717], ["O", 0.8667, 0.8252, 0.5942], ["O", 0.1343, 0.6294, 0.452], ["O", 0.7887, 0.669, 0.7152], ["O", 0.7986, 0.6795, 0.899], ["O", 0.9409, 0.3708, 0.7466], ["Si", 0.5128, 0.9153, 0.583], ["O", 0.5515, 0.2611, 0.6221], ["O", 0.4635, 0.8678, 0.6258], ["O", 0.741, 0.1682, 0.5805], ["O", 0.7341, 0.6183, 0.4701], ["O", 0.2219, 0.5513, 0.9564], ["O", 0.7507, 0.2556, 0.9075], ["Si", 0.2591, 0.8194, 0.7845], ["O", 0.2635, 0.2028, 0.8108], ["O", 0.0294, 0.5812, 0.7546], ["Si", 0.2156, 0.0061, 0.9073], ["O", 0.6485, 0.3395, 0.8277], ["O", 0.4246, 0.6686, 0.5218], ["Si", 0.1705, 0.655, 0.6344], ["Si", 0.4488, 0.5304, 0.5308], ["O", 0.5223, 0.6345, 0.9582], ["Si", 0.6951, 0.5176, 0.566], ["Si", 0.6114, 0.1765, 0.4973], ["Si", 0.8313, 0.1484, 0.5418], ["O", 0.1402, 0.1219, 0.917], ["O", 0.894, 0.5881, 0.6441], ["O", 0.8674, 0.0103, 0.537], ["O", 0.8028, 0.3945, 0.45], ["Si", 0.0244, 0.2915, 0.5787], ["O", 0.3517, 0.3429, 0.6191], ["O", 0.6104, 0.7658, 0.752], ["O", 0.077, 0.7162, 0.603], ["O", 0.4168, 0.3825, 0.8414], ["O", 0.7553, 0.8611, 0.8572], ["O", 0.9532, 0.5073, 0.8956], ["O", 0.4691, 0.5732, 0.7432], ["Si", 0.3949, 0.8005, 0.5074], ["O", 0.7375, 0.4522, 0.6075], ["O", 0.822, 0.7776, 0.7859], ["O", 0.9872, 0.2548, 0.9557], ["O", 0.3632, 0.1707, 0.6673], ["O", 0.2087, 0.7749, 0.8283], ["O", 0.2868, 0.977, 0.9493], ["O", 0.1198, 0.6322, 0.6808], ["O", 0.0142, 0.1553, 0.7701], ["O", 0.2491, 0.5242, 0.7349], ["Si", 0.8357, 0.6948, 0.6689], ["Si", 0.6581, 0.2533, 0.7275], ["O", 0.5584, 0.046, 0.4884], ["Si", 0.9593, 0.4774, 0.7782], ["O", 0.788, 0.2175, 0.7116], ["O", 0.014, 0.2077, 0.6958], ["O", 0.6838, 0.1156, 0.8512], ["Si", 0.2712, 0.0742, 0.6811], ["O", 0.2757, 0.7496, 0.6405], ["O", 0.0132, 0.9765, 0.7225], ["O", 0.3389, 0.3497, 0.4508], ["Si", 0.6948, 0.4509, 0.79], ["Si", 0.7129, 0.2224, 0.9548], ["O", 0.6578, 0.1705, 0.7694], ["O", 0.4446, 0.7527, 0.6958], ["O", 0.8775, 0.2045, 0.8309], ["O", 0.6895, 0.8662, 0.9354], ["O", 0.184, 0.4652, 0.8813], ["O", 0.7506, 0.0874, 0.9652], ["O", 0.2527, 0.9642, 0.7895], ["O", 0.7199, 0.7376, 0.6429], ["Si", 0.0195, 0.1914, 0.9132], ["Si", 0.5045, 0.6214, 0.9093], ["O", 0.8232, 0.5057, 0.7943], ["O", 0.9375, 0.795, 0.6748], ["O", 0.0151, 0.1808, 0.6094], ["Si", 0.2667, 0.4167, 0.5904], ["Si", 0.9262, 0.9127, 0.5064], ["O", 0.9498, 0.5241, 0.4842], ["Si", 0.7384, 0.7679, 0.5944], ["Si", 0.1133, 0.7872, 0.865], ["Si", 0.0362, 0.0513, 0.6272], ["O", 0.4799, 0.1829, 0.8159], ["O", 0.9613, 0.4086, 0.5965], ["O", 0.9697, 0.6677, 0.9544], ["O", 0.7802, 0.3078, 0.9875], ["Si", 0.7041, 0.7849, 0.8951], ["O", 0.5934, 0.2486, 0.4551], ["O", 0.0913, 0.0732, 0.8357], ["Si", 0.7493, 0.7819, 0.7433], ["Si", 0.0043, 0.8219, 0.5819], ["O", 0.034, 0.2953, 0.8801]]}, "definitions": "The barrier for holes is the channel's valence edge less the insulator's, and that for electrons is the insulator's conduction edge less the channel's. By our own rule, the glass's valence edge passes over one filled level for every 20 anions, which in oxides usually puts it 0.2 to 0.7 eV under the highest, and with nitrogen can put it further. Its conduction edge passes over up to as many empty levels that are spread over fewer than ten atoms.", "run_times": ["r²SCAN and HSE06 on the channel's crystal in our DFT code (8 atoms): 44 s on 16 vCPUs (Intel Xeon).", "melt, quench and vibrations of the glass with PET-MAD, 6 runs (117 atoms): 2,438 to 2,602 s each on 4 vCPUs (AMD EPYC).", "r²SCAN relaxation of the glass in our DFT code, 6 runs (117 atoms): 114 to 294 s each on 16 vCPUs (AMD EPYC, Intel Xeon).", "levels of the glass in our DFT code, once with HSE06 and twice with dielectric-dependent PBE0, 6 runs (117 atoms): 205 to 374 s each on 16 vCPUs (AMD EPYC, Intel Xeon).", "melt and quench of the insulator on the channel with PET-MAD, 10 runs (245 atoms): 572 to 2,098 s each on 16 vCPUs (AMD EPYC, Intel Xeon).", "r²SCAN relaxation of the stack in our DFT code, 10 runs (245 atoms): 222 to 817 s each on 16 vCPUs (AMD EPYC, Intel Xeon)."]}